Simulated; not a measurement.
{"formula": "C8H12N2O5", "space_group": "P-1", "property": "spin–orbit splittings at the band edges", "method": {"name": "r²SCAN with spin–orbit coupling", "program": "dft", "known_error": "In our tests on 11 semiconductors with no atom heavier than tellurium, r²SCAN's split-off energies were typically 5% under the measured ones (in Carrier and Wei, arXiv:cond-mat/0403409), while its gaps are usually too narrow, and its spin splittings have had only one test against measurement (Sakano et al., arXiv:1205.3005)."}, "notes": ["The bands, and so the gap, were made self-consistent with spin–orbit coupling, with no atom moved.", "The crystal has an inversion, which with time reversal keeps every level twofold, so no band's spins are split.", "Coordinates of k are in the reciprocal axes of the conventional cell.", "The remaining notes are on the crystal's structure and ground state.", "In a crystal of molecules, the gap in r²SCAN+rVV10 was typically 35 to 45% narrower than by G₀W₀ in our tests."], "values": {"r²SCAN_gap_without_the_coupling_eV": 4.77, "r²SCAN_gap_with_the_coupling_eV": 4.77, "valence_top_at": "zone-boundary point k = (0, 0.5, 0)", "conduction_bottom_at": "Γ", "valence_spin_splitting_meV": 0, "valence_spin_splitting_coefficient_α_eV_Å": 0, "conduction_spin_splitting_meV": 0, "conduction_spin_splitting_coefficient_α_eV_Å": 0}, "structure": {"cell": {"a": 7.39, "b": 8.146, "c": 8.993, "alpha": 73.06, "beta": 67.17, "gamma": 71.1}, "sites": [["C", "2i", 0.0237, 0.3992, 0.2223], ["C", "2i", 0.1132, 0.7117, 0.7685], ["C", "2i", 0.1897, 0.1076, 0.0569], ["C", "2i", 0.2225, 0.1687, 0.6489], ["C", "2i", 0.2315, 0.1691, 0.3843], ["C", "2i", 0.234, 0.2831, 0.2163], ["C", "2i", 0.3075, 0.5953, 0.7975], ["C", "2i", 0.4064, 0.6338, 0.2935], ["H", "2i", 0.0413, 0.537, 0.6714], ["H", "2i", 0.0385, 0.5028, 0.1122], ["H", "2i", 0.0739, 0.1413, 0.7168], ["H", "2i", 0.0991, 0.8736, 0.9227], ["H", "2i", 0.1558, 0.7926, 0.6445], ["H", "2i", 0.2518, 0.2549, 0.7043], ["H", "2i", 0.2851, 0.5698, 0.3765], ["H", "2i", 0.3384, 0.0454, 0.6441], ["H", "2i", 0.336, 0.3688, 0.1829], ["H", "2i", 0.3924, 0.7535, 0.3315], ["H", "2i", 0.4063, 0.6619, 0.1676], ["H", "2i", 0.4594, 0.1108, 0.0655], ["O", "2i", 0.2291, 0.2637, 0.4845], ["O", "2i", 0.2319, 0.0139, 0.4233], ["O", "2i", 0.2639, 0.9914, 0.9704], ["O", "2i", 0.3659, 0.6046, 0.9023], ["O", "2i", 0.4034, 0.4839, 0.6928], ["N", "2i", 0.0124, 0.8232, 0.8908], ["N", "2i", 0.3094, 0.175, 0.0935]], "relaxed_in": "r²SCAN+rVV10", "starting_structure": "a measured one from the Crystallography Open Database"}, "ground_state": {"method": "r²SCAN+rVV10", "program": "dft", "energy_above_hull_meV_per_atom": 188, "magnetic_order": "none"}, "notes_on_the_results": {"notes": ["Without the coupling, neither edge is a threefold level that lies clear of the other bands, so no split-off energy is given.", "The remaining notes are on the crystal's structure and ground state.", "Its volume ends 6% smaller than in the measured structure from which it began. The calculation leaves out thermal and zero-point expansion."]}, "run_times": {"this_property": ["r²SCAN single point, 2 runs (54 atoms): 8 s (3×3×3 k-mesh) and 15 s (80 k-points) on 16 vCPUs (AMD EPYC).", "r²SCAN single point with band energies, 3 runs (54 atoms, 3×3×3 k-mesh): from 8 s (bands at 15 k-points) to 24 s (bands at 90 k-points) on 16 vCPUs (AMD EPYC), summing to 43 s.", "r²SCAN+SOC single point with band energies (54 atoms, 3×3×3 k-mesh, with a search for the band edges over many further k-points): 15 s on 16 vCPUs (AMD EPYC).", "Together these used 22 vCPU-minutes."]}}